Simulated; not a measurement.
{"formula": "SrEuNbVO6", "space_group": "P1", "property": "band gap", "method": {"name": "HSE06, without phonons or spin–orbit coupling", "program": "our DFT code", "known_error": "In our tests on three rock-salt chalcogenides of divalent europium, HSE06's gap was 1 to 1.5 eV narrower than the measured one, and we have no test on its other compounds."}, "notes": ["Whether the gap is direct is judged in the zone of the magnetic cell, which is twice as large as the crystal's primitive cell and folds its bands.", "With divalent europium this gap depends on the code: VASP's is usually about 0.3 eV narrower than our DFT code's.", "HSE06 can hold up moments and open a false gap in a compound that is really a metal, as many with one d electron or a mixed valence are.", "HSE06 with spin–orbit coupling isn't set up here for magnets.", "The remaining notes are on the crystal's structure and ground state.", "r²SCAN can make the volume of a compound of divalent Eu 5% too small.", "r²SCAN+U can choose the wrong magnetic order, or give one to a crystal that really has none.", "With a U, an order of the d orbitals can distort a crystal far more than it really does."], "caution": "The crystal's structure or ground state is in some doubt; see the notes after the results.", "structure": {"cell": {"a": 5.545, "b": 5.548, "c": 5.609, "alpha": 60.41, "beta": 60.51, "gamma": 89.84}, "sites": [["Sr", "1a", 0, 0, 0], ["Eu", "1a", 0.4927, 0.4903, 0.0033], ["Nb", "1a", 0.2484, 0.7475, 0.502], ["V", "1a", 0.7483, 0.2478, 0.5019], ["O", "1a", 0.0263, 0.4828, 0.9933], ["O", "1a", 0.0427, 0.4614, 0.4942], ["O", "1a", 0.4599, 0.0406, 0.4981], ["O", "1a", 0.4744, 0.0183, 0.0107], ["O", "1a", 0.5528, 0.5523, 0.4705], ["O", "1a", 0.9352, 0.9347, 0.5465]], "relaxed_in": "r²SCAN+U (U = 1 eV on V)", "starting_structure": "a calculated one from the Materials Project"}, "values": {"band_gap_eV": 0.57, "gap_type": "indirect", "least_direct_gap_eV": 0.64, "band_gap_with_spin_orbit_eV": null, "sizes_of_the_largest_moments_within_atomic_spheres_μB": {"Eu": 6.75, "V": 1.49}}, "ground_state": {"method": "r²SCAN+U", "program": "our DFT code", "energy_above_hull_meV_per_atom": 4, "band_gap_eV": 0.0, "magnetic_order": "antiferromagnetic"}, "notes_on_the_results": {"notes": ["The structure was relaxed as a metal's, since r²SCAN+U leaves it no gap.", "The remaining notes are on the crystal's structure and ground state.", "The crystal's relaxation began in space group F-43m with 10 atoms in the primitive cell, and didn't keep that symmetry.", "r²SCAN puts europium's filled 4f states too high, which often closes a gap. In that functional the crystal's electrons nearly fill whole bands, so the real one may well be a semiconductor."]}, "run_times": {"this_property": ["Our DFT code, HSE06 single point with band energies, 3 runs (20 atoms, 64 k-points, bands at 7 k-points, spin-polarised): 3.8 to 5.9 min each on 16 vCPUs (Intel Xeon), summing to 15 min.", "Our DFT code, PBEsol+U single point, 2 runs (20 atoms, 12 k-points, spin-polarised): 17 to 21 s each on 4 vCPUs (Intel Xeon).", "Our DFT code, PBEsol+U search for the lowest filling of the orbitals (20 atoms, 12 k-points, spin-polarised, light settings): 1.9 min on 4 vCPUs (Intel Xeon).", "Together these used 4.0 vCPU-hours."]}}